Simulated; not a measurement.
{"formula": "SrIr", "space_group": "Cmcm", "property": "surface energy and work function", "of": {"face": "(0 0 1)", "termination": "SrIr, with SrIr at 2.26 Å beneath it as cut"}, "method": {"name": "r²SCAN on a slab", "program": "dft", "known_error": "In our r²SCAN tests, work functions were 0.2 eV too low on average and up to 0.7 (37 faces of 16 crystals), and five elements' mean surface energies within 21% of measurement; compounds' are untested."}, "notes": ["The surface stress is rough: in our test on one face of a metal, it went from 0.8 to 1.9 N/m with the mesh and the thickness.", "The slab is bare and stoichiometric. A learned potential (PET-OMat) chose its cut and starting positions, from which r²SCAN relaxed it. A reconstruction may have been missed, and no other thickness was tried.", "The values leave out spin–orbit coupling."], "caution": "The crystal's structure or ground state is in some doubt; see the notes after the results.", "values": {"surface_energy_J_per_m2": 1.35, "work_function_eV": 2.89, "tensile_surface_stress_averaged_over_directions_N_per_m": 1.1, "outer_atoms_move_out_from_slab_middle_A": {"Sr": 0.12, "Ir": -0.08}}, "structure": {"cell": {"a": 4.799, "b": 10.291, "c": 4.523}, "sites": [["Sr", "4c", 0, 0.1462, 0.25], ["Ir", "4c", 0, 0.4618, 0.25]], "relaxed_in": "r²SCAN", "starting_structure": "a calculated one, made by putting other elements into a structure from the Materials Project or the Crystallography Open Database and relaxing it with the learned potential PET-OMat", "slab": {"atoms": 12, "thickness_A": 13.6, "surface_cell": {"a": 4.8, "b": 5.68, "gamma": 65.0}}}, "ground_state": {"method": "r²SCAN", "program": "dft", "energy_above_hull_meV_per_atom": 27, "magnetic_order": "none"}, "notes_on_the_results": {"notes": ["The cut breaks 16.2 Sr–Ir (3.48 Å), 12.1 Sr–Sr (3.76 to 3.93 Å) and 4.0 Ir–Ir (2.39 Å) bonds per nm², for the two new faces together.", "The remaining notes are on the crystal's structure and ground state.", "The crystal lies 27 meV per atom above another structure of this formula, one built by analogy with a form of CaIr, in space group P6_3/mmc."]}, "run_times": {"this_property": ["The learned potential PET-OMat, first guess at the structure, which DFT may not use (4 atoms): 10 s on 4 vCPUs (AMD EPYC).", "The learned potential PET-OMat, screening and relaxations of candidate slabs, 3 runs (at most 112 atoms): from 21 s (1 face) to 61 s (13 faces) on 16 vCPUs, summing to 1.7 min.", "r²SCAN relaxation in a fixed cell (12 atoms, 64 k-points, cell with vacuum, 4 steps): 38 s on 4 vCPUs (Intel Xeon 6975P-C).", "r²SCAN relaxation in a fixed cell, 2 runs (cell with vacuum): 25 s (12 atoms, 64 k-points, 5 steps) and 46 s (16 atoms, 56 k-points, 4 steps) on 16 vCPUs (Intel Xeon).", "r²SCAN single point, 4 runs: from 25 s (4 atoms, 1,872 k-points) to 47 s (4 atoms, 1,800 k-points) on 4 vCPUs, summing to 2.2 min.", "r²SCAN single point, 2 runs (cell with vacuum): 22 s (12 atoms, 144 k-points) and 66 s (16 atoms, 120 k-points) on 16 vCPUs (Intel Xeon).", "Together these used 82 vCPU-minutes.", "These runs were for 3 cuts of its faces together."]}}